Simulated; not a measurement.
{"formula": "CaPd4Ga2Al", "space_group": "R-3m", "property": "Bader charges", "method": {"name": "r²SCAN, with Bader's analysis of the density", "program": "our DFT code", "known_error": "In our tests on over 100 crystals, our DFT code's and VASP's mean charges of an element differed by 0.01 e in the median, and by about 0.3 e at most, in perchlorates, where our DFT code's match a calculation with all the electrons."}, "notes": ["Sites are numbered by element in the order of the structure's list, and are given only where an element's atoms differ by 0.05 e or more.", "A Bader charge is not an oxidation state: in a salt it's usually smaller, and in an alloy it also counts how the atoms share the space.", "Our own script averages the atoms' charges, and gives any maximum of the density on a bond between two like atoms of a non-metal or metalloid to those atoms.", "Electrons between the atoms, as in an electride, count as an atom's unless the density has a maximum there."], "values": {"mean_charges_e": {"Ca": 1.42, "Pd": -1.02, "Ga": 0.35, "Al": 1.95}, "charges_of_unlike_sites_e": {"Pd1": -0.9, "Pd2": -1.14}, "mean_basin_volumes_Å3": {"Ca": 13.7, "Pd": 21.3, "Ga": 15.3, "Al": 5.9}}, "structure": {"cell": {"a": 4.314, "c": 25.177}, "sites": [["Ca", "3a", 0, 0, 0], ["Pd", "6c", 0, 0, 0.1339], ["Pd", "6c", 0, 0, 0.4041], ["Ga", "6c", 0, 0, 0.2438], ["Al", "3b", 0, 0, 0.5]], "relaxed_in": "r²SCAN", "starting_structure": "a calculated one from the Alexandria database"}, "ground_state": {"method": "r²SCAN", "program": "our DFT code", "energy_above_hull_meV_per_atom": 102, "magnetic_order": "none"}, "run_times": {"this_property": ["Our DFT code, r²SCAN single point with Bader charges (8 atoms, 722 k-points): 26 s on 4 vCPUs (Intel Xeon)."]}}